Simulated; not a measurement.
{"material": "amorphous Ba₀.₅Zn₀.₅O₀.₇₃N₀.₁₈ on GaN", "family": "amorphous insulators on GaN and silicon carbide", "design": {"channel": "GaN", "host": "Ba", "guest": "Zn", "share": 0.5, "nitrogen": 0.2}, "what": "one cell of amorphous Ba₀.₅Zn₀.₅O₀.₇₃N₀.₁₈", "formula": "Ba29Zn29N10O43", "method": "Quenched from the melt with the learned potential PET-MAD, which also gave the vibrations, and relaxed with its cell in r²SCAN (our DFT code). The gap with vibrations is from one snapshot, so its difference from the gap at rest is noisy. A gap is at Γ. It passes over one filled level for every 20 anions, and up to as many empty ones that are spread over fewer than ten atoms. The optical permittivity is from r²SCAN in VASP.", "check_against_measurements": {"summary": "Barriers for holes were compared with 18 photoemission values from three groups, mostly of simple oxides on GaN. A change of insulator within one group's values was 0.63 eV off, against 1.03 eV for predicting no change, but among the metal oxides alone it was hardly better than predicting no change. Barriers for electrons failed the same check (1.6 eV off, no better than no change), and oxynitrides, the interface's own dipole and the other properties are unchecked.", "properties": {"barrier for holes": {"bar": "missed, with an error in a change of 0.63 eV, where 0.5 was allowed and predicting no change gives 1.03", "least_change_taken_as_resolved": "0.65 eV"}}, "failed": {"barrier for electrons": "an error in a change of 1.63 eV, against a bar of 0.50 and 1.60 for predicting no change"}}, "known_limit": "Against 12 measured cases on GaN and SiC, ten of this method's conduction edges were within about 0.8 eV, as often high as low. MgO's was about 3 eV too low, and that of an oxide of Al and Ti 1.5 eV too high. So a change in the barrier for electrons between insulators was no better than predicting none.", "caveats": ["By our own rule, a cell is partly crystallised if its cations' strongest Bragg peak is over half a perfect crystal's. Glassy ones have 0.15 to 0.4 of it, and some lie between.", "The hybrid's gaps of these glasses can miss those of real films by about 2 eV either way. Silica's is 9.9 eV against a measured 8.9 (Afanas'ev and Stesmans, 2000), and MgO's barriers on GaN are 2.3 eV for holes and 0.1 for electrons, against a measured 1.2 and 2.8 (Supardan and colleagues, 2019)."], "quench_ps": 14.1, "partly_crystallised": false, "density_g_cm3": 5.156, "optical_permittivity_zz": 3.934, "gap_ev": {"r2scan": 1.714, "hse06": 2.55, "dielectric_dependent_pbe0": 3.3, "dielectric_dependent_pbe0_with_vibrations": 3.196}, "cations": {"Ba": {"anions_around": 5.103, "median_bond_angstrom": 2.712}, "Zn": {"anions_around": 3.379, "median_bond_angstrom": 1.968}}, "largest_force_left_ev_angstrom": 0.053, "structure_from_learned_potential": {"lattice_angstrom": [[12.908, 0.0, 0.0], [0.0, 12.908, 0.0], [0.0, 0.0, 12.908]], "sites_fractional": [["Zn", 0.125, 0.6736, 0.3362], ["O", 0.3281, 0.0731, 0.8088], ["Zn", 0.6667, 0.1884, 0.0264], ["Ba", 0.261, 0.2344, 0.7137], ["Ba", 0.4757, 0.7099, 0.8955], ["Zn", 0.5109, 0.1943, 0.7624], ["Zn", 0.3999, 0.6206, 0.4688], ["Ba", 0.7574, 0.7843, 0.9359], ["Ba", 0.5551, 0.1588, 0.258], ["O", 0.5887, 0.8505, 0.0014], ["Ba", 0.9416, 0.4454, 0.4607], ["O", 0.9996, 0.046, 0.2553], ["Zn", 0.4115, 0.9858, 0.732], ["Ba", 0.2485, 0.8517, 0.4719], ["Ba", 0.3966, 0.4901, 0.7345], ["Ba", 0.8492, 0.0059, 0.3587], ["O", 0.2177, 0.4403, 0.612], ["Zn", 0.7407, 0.842, 0.5508], ["Ba", 0.9533, 0.9326, 0.0851], ["O", 0.9167, 0.7238, 0.7856], ["O", 0.2792, 0.2195, 0.517], ["O", 0.334, 0.6597, 0.6157], ["N", 0.9594, 0.4511, 0.7402], ["Ba", 0.8615, 0.7095, 0.2255], ["O", 0.4844, 0.505, 0.5002], ["Zn", 0.9457, 0.5974, 0.7065], ["Ba", 0.9546, 0.2467, 0.7333], ["O", 0.6683, 0.655, 0.8075], ["O", 0.4864, 0.7501, 0.4716], ["N", 0.5694, 0.218, 0.9116], ["O", 0.0492, 0.2814, 0.5314], ["O", 0.8125, 0.2882, 0.5724], ["N", 0.4555, 0.8452, 0.7307], ["Zn", 0.3044, 0.3504, 0.2246], ["Zn", 0.999, 0.7598, 0.9043], ["Ba", 0.7244, 0.4452, 0.195], ["O", 0.6225, 0.205, 0.4338], ["Zn", 0.1358, 0.3522, 0.9023], ["O", 0.9399, 0.7286, 0.0345], ["Zn", 0.6241, 0.3496, 0.8886], ["Ba", 0.888, 0.2151, 0.1687], ["O", 0.905, 0.0614, 0.5454], ["Zn", 0.923, 0.2026, 0.4999], ["N", 0.4681, 0.6984, 0.1509], ["Zn", 0.6601, 0.5466, 0.9111], ["Ba", 0.1651, 0.0268, 0.9206], ["Zn", 0.4713, 0.8388, 0.1019], ["Zn", 0.5964, 0.9031, 0.7171], ["Zn", 0.2507, 0.5141, 0.9714], ["O", 0.1022, 0.4695, 0.982], ["Ba", 0.215, 0.7631, 0.054], ["O", 0.8226, 0.617, 0.6029], ["O", 0.1492, 0.9448, 0.1156], ["Ba", 0.5919, 0.82, 0.3137], ["O", 0.6872, 0.2517, 0.1539], ["O", 0.5291, 0.969, 0.179], ["Zn", 0.1923, 0.3405, 0.4965], ["O", 0.8677, 0.2239, 0.3595], ["Zn", 0.7634, 0.7117, 0.7077], ["N", 0.7361, 0.8637, 0.6879], ["O", 0.7108, 0.6047, 0.0415], ["N", 0.7232, 0.0516, 0.9926], ["O", 0.2807, 0.3907, 0.8699], ["Ba", 0.9517, 0.941, 0.7012], ["N", 0.3013, 0.4744, 0.1254], ["O", 0.2326, 0.9874, 0.3401], ["O", 0.4586, 0.304, 0.6887], ["Zn", 0.8428, 0.0616, 0.9078], ["O", 0.0039, 0.5898, 0.3289], ["Ba", 0.1982, 0.7411, 0.7424], ["Ba", 0.4543, 0.3118, 0.4917], ["Ba", 0.7492, 0.4414, 0.6787], ["Zn", 0.6711, 0.9512, 0.0982], ["O", 0.1227, 0.8318, 0.8956], ["O", 0.7725, 0.8905, 0.1884], ["Ba", 0.6562, 0.5955, 0.4566], ["Zn", 0.1094, 0.9398, 0.2629], ["O", 0.9032, 0.4028, 0.1316], ["Ba", 0.9724, 0.7441, 0.5033], ["O", 0.7469, 0.4229, 0.8717], ["Ba", 0.483, 0.0181, 0.9497], ["O", 0.1076, 0.2201, 0.857], ["O", 0.3818, 0.2317, 0.1864], ["O", 0.0758, 0.61, 0.6125], ["Ba", 0.9094, 0.5075, 0.9515], ["Zn", 0.0899, 0.459, 0.6794], ["O", 0.293, 0.6377, 0.9011], ["Ba", 0.079, 0.4661, 0.1785], ["O", 0.6785, 0.6431, 0.2652], ["N", 0.2528, 0.6346, 0.406], ["Zn", 0.6683, 0.1041, 0.8415], ["O", 0.102, 0.8546, 0.5985], ["O", 0.5285, 0.4733, 0.9015], ["Zn", 0.7422, 0.2936, 0.4262], ["Zn", 0.3874, 0.5831, 0.1506], ["Ba", 0.1414, 0.1543, 0.3876], ["Zn", 0.212, 0.5865, 0.5506], ["Zn", 0.2445, 0.5001, 0.3604], ["O", 0.8025, 0.1321, 0.7804], ["Ba", 0.4134, 0.3366, 0.0035], ["Ba", 0.3186, 0.0293, 0.1771], ["Ba", 0.7106, 0.1126, 0.5979], ["O", 0.7729, 0.8162, 0.4208], ["O", 0.0666, 0.8089, 0.325], ["O", 0.3543, 0.8942, 0.0253], ["Zn", 0.45, 0.7674, 0.6107], ["O", 0.752, 0.4384, 0.395], ["N", 0.2057, 0.3666, 0.3395], ["N", 0.5616, 0.0529, 0.7423], ["O", 0.9678, 0.9975, 0.8961], ["Zn", 0.6054, 0.6522, 0.132]]}, "structure_after_r2scan": {"lattice_angstrom": [[12.606, -0.182, -0.258], [-0.182, 13.102, 0.139], [-0.258, 0.139, 13.086]], "sites_fractional": [["Zn", 0.1253, 0.6837, 0.3403], ["O", 0.3502, 0.094, 0.8065], ["Zn", 0.6809, 0.1872, 0.0228], ["Ba", 0.2519, 0.2428, 0.7133], ["Ba", 0.467, 0.7178, 0.8952], ["Zn", 0.4905, 0.1884, 0.7606], ["Zn", 0.4044, 0.632, 0.4884], ["Ba", 0.761, 0.7795, 0.936], ["Ba", 0.5724, 0.1607, 0.2639], ["O", 0.603, 0.8612, 0.0044], ["Ba", 0.938, 0.4573, 0.4585], ["O", 0.0152, 0.0567, 0.2601], ["Zn", 0.4133, 0.9942, 0.7282], ["Ba", 0.2404, 0.8591, 0.4834], ["Ba", 0.4009, 0.4904, 0.7381], ["Ba", 0.8821, 0.981, 0.3748], ["O", 0.2091, 0.4397, 0.6011], ["Zn", 0.7208, 0.8313, 0.558], ["Ba", 0.9511, 0.9399, 0.0978], ["O", 0.9163, 0.7047, 0.796], ["O", 0.2551, 0.2213, 0.5242], ["O", 0.3314, 0.6659, 0.6261], ["N", 0.9571, 0.441, 0.7361], ["Ba", 0.8665, 0.6992, 0.211], ["O", 0.484, 0.5132, 0.5184], ["Zn", 0.9394, 0.5885, 0.7092], ["Ba", 0.9532, 0.2345, 0.7169], ["O", 0.6488, 0.6578, 0.8103], ["O", 0.5028, 0.7553, 0.4894], ["N", 0.586, 0.2136, 0.9011], ["O", 0.032, 0.2938, 0.4456], ["O", 0.8113, 0.2856, 0.5642], ["N", 0.4505, 0.856, 0.7372], ["Zn", 0.3221, 0.3578, 0.2221], ["Zn", 0.9934, 0.7886, 0.9052], ["Ba", 0.7222, 0.448, 0.1872], ["O", 0.5929, 0.2213, 0.4435], ["Zn", 0.1319, 0.3323, 0.9063], ["O", 0.9597, 0.734, 0.0392], ["Zn", 0.6245, 0.3525, 0.8894], ["Ba", 0.878, 0.2125, 0.188], ["O", 0.9135, 0.0762, 0.5563], ["Zn", 0.9146, 0.2023, 0.476], ["N", 0.4641, 0.7047, 0.1276], ["Zn", 0.6569, 0.5494, 0.9129], ["Ba", 0.1871, 0.0213, 0.9226], ["Zn", 0.4785, 0.8476, 0.0956], ["Zn", 0.6, 0.9134, 0.7198], ["Zn", 0.2484, 0.5036, 0.9676], ["O", 0.1018, 0.4422, 0.9888], ["Ba", 0.2133, 0.7665, 0.0494], ["O", 0.8091, 0.6116, 0.6108], ["O", 0.1557, 0.9441, 0.1198], ["Ba", 0.5978, 0.8166, 0.3114], ["O", 0.6681, 0.2677, 0.1398], ["O", 0.5413, 0.9684, 0.1795], ["Zn", 0.1807, 0.3449, 0.4835], ["O", 0.8027, 0.1735, 0.3636], ["Zn", 0.7547, 0.7032, 0.7148], ["N", 0.7333, 0.8555, 0.6928], ["O", 0.7127, 0.6071, 0.0434], ["N", 0.7692, 0.0701, 0.0437], ["O", 0.2753, 0.3858, 0.8681], ["Ba", 0.9405, 0.9405, 0.7024], ["N", 0.316, 0.4655, 0.1138], ["O", 0.2505, 0.9871, 0.3438], ["O", 0.4496, 0.3093, 0.695], ["Zn", 0.826, 0.0423, 0.9148], ["O", 0.0072, 0.5926, 0.3235], ["Ba", 0.1808, 0.7298, 0.7451], ["Ba", 0.4365, 0.3224, 0.4955], ["Ba", 0.745, 0.4306, 0.6765], ["Zn", 0.6886, 0.9547, 0.1119], ["O", 0.1311, 0.8452, 0.8837], ["O", 0.7826, 0.8789, 0.204], ["Ba", 0.6551, 0.5908, 0.4518], ["Zn", 0.1212, 0.9432, 0.2669], ["O", 0.9049, 0.404, 0.1421], ["Ba", 0.96, 0.735, 0.5041], ["O", 0.7462, 0.4349, 0.8679], ["Ba", 0.5062, 0.0191, 0.9442], ["O", 0.1041, 0.2021, 0.8562], ["O", 0.3743, 0.2252, 0.1934], ["O", 0.0685, 0.6032, 0.6096], ["Ba", 0.9183, 0.5088, 0.9485], ["Zn", 0.0872, 0.4576, 0.6764], ["O", 0.2807, 0.6348, 0.9061], ["Ba", 0.0865, 0.4629, 0.1851], ["O", 0.6746, 0.6435, 0.2622], ["N", 0.2562, 0.6468, 0.4137], ["Zn", 0.6757, 0.1387, 0.8101], ["O", 0.0844, 0.8477, 0.5987], ["O", 0.5267, 0.4635, 0.9103], ["Zn", 0.7252, 0.2965, 0.4278], ["Zn", 0.391, 0.5833, 0.135], ["Ba", 0.1739, 0.1673, 0.3552], ["Zn", 0.2094, 0.59, 0.5512], ["Zn", 0.2643, 0.5155, 0.3659], ["O", 0.8169, 0.1131, 0.7841], ["Ba", 0.4148, 0.3254, 0.0034], ["Ba", 0.3351, 0.0255, 0.1796], ["Ba", 0.704, 0.1074, 0.5699], ["O", 0.7656, 0.8109, 0.4338], ["O", 0.0647, 0.8182, 0.3371], ["O", 0.3588, 0.9084, 0.0162], ["Zn", 0.4536, 0.7765, 0.621], ["O", 0.7494, 0.4346, 0.387], ["N", 0.2408, 0.3807, 0.3427], ["N", 0.5685, 0.0621, 0.7247], ["O", 0.9171, 0.9295, 0.9003], ["Zn", 0.6052, 0.6561, 0.1282]]}, "run_times": ["r²SCAN and HSE06 on the channel's crystal in our DFT code (4 atoms): 11 s on 16 vCPUs (Intel Xeon).", "melt, quench and vibrations of the glass with PET-MAD, 6 runs (111 atoms): 1,650 to 3,143 s each on 4 vCPUs (AMD EPYC).", "r²SCAN relaxation of the glass in our DFT code, 6 runs (111 atoms): 178 to 2,429 s each on 16 vCPUs (AMD EPYC, Intel Xeon).", "levels of the glass in our DFT code, once with HSE06 and twice with dielectric-dependent PBE0, 6 runs (111 atoms): 497 to 896 s each on 16 vCPUs (AMD EPYC).", "melt and quench of the insulator on the channel with PET-MAD, 10 runs (291 atoms): 720 to 1,824 s each on 16 vCPUs (AMD EPYC, Intel Xeon).", "r²SCAN relaxation of the stack in our DFT code, 10 runs (381 atoms): 644 to 1,978 s each on 16 vCPUs (AMD EPYC, Intel Xeon)."]}